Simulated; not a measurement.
{"material": "amorphous Al₆₀Si₄₀ oxide", "family": "amorphous high-κ oxides", "design": {"base": "Al", "second": "Si", "second_percent": 40, "third": null, "third_percent": 0, "fourth": null, "fourth_percent": 0, "nitrogen": 0}, "nominal_atomic_percent": {"Al": 22.22, "O": 62.96, "Si": 14.81}, "method": "One cell of this glass, which learned potentials quenched from the melt and DFT then relaxed. One cell's values scatter about the glass's. Springs kept the hot anions from pairing. So fast a quench leaves more disorder than a real glass has, and the composition may really crystallise or unmix. VASP then calculated the cells in r²SCAN+rVV10 at one k-point, without spin. A cell counts as relaxed if no force is over 0.15 eV/Å. A learned potential proposes how the ions follow a strain or a field, and directions in which it slides are pinned. That can leave one cell's modulus a fifth too high. The moduli are Voigt's averages, an upper bound. Neighbours are counted within 1.32 times the cation's usual distance to its three nearest anions, and their means are over the cations. The mean bond length averages each kind of bond's median. The formation energy is from the elements' crystals and molecules, whose runs had their own cutoff and k-meshes, with no correction. The electrons' responses are plain r²SCAN's. The spectrum is of independent electrons on a finer mesh, with the empty bands raised by HSE06's shift. Tauc's line is fitted where α is 30,000 to 200,000 per cm, and no gap is given where it ends well below the cells' lowest transitions. The index is at 633 nm, from ε∞ in a finite field, with that spectrum's dispersion.", "check_against_measurements": {"summary": "Against measurements on dense films and bulk glasses of oxides and oxynitrides, this method's mean error, and its root-mean-square error in a change, were: density 1% low and 5% (45 cases); Young's modulus 18% low and 21% (29 cases); index 1% high and 3% (34 cases); dielectric constant κ 3% low and 37% (76 cases); Tauc gap 13% low and 23% (31 cases, and 1 with no value). Over amorphous materials of all sorts, they were 1% high and 2% for 50 bond lengths, and 1% high and 13% for 53 coordination numbers. No formation energy or thermal conductivity was compared.", "properties": {"density": {"bar": "met", "least_change_taken_as_resolved": "12%"}, "Young's modulus": {"bar": "missed, with an error in a change of 21% (23% among films), against a bar of 11% and 64% for predicting no change", "least_change_taken_as_resolved": "26%"}, "refractive index": {"bar": "missed, with an error in a change of 4.1% among films, against a bar of 3.5% and 19% for predicting no change", "least_change_taken_as_resolved": "7%"}, "dielectric constant κ": {"bar": "missed, with an error in a change of 37% (45% among films), against a bar of 15% and 90% for predicting no change", "least_change_taken_as_resolved": "57%"}, "Tauc gap": {"bar": "missed, with an error in a change of 23%, against a bar of 9% and 39% for predicting no change", "least_change_taken_as_resolved": "26%"}, "mean bond length": {"bar": "missed, with an error in a change of 2.7% among films, against a bar of 2% and 22% for predicting no change", "least_change_taken_as_resolved": "4%"}, "mean coordination number": {"bar": "missed, with an error in a change of 13% (15% among films), against a bar of 10% and 69% for predicting no change", "least_change_taken_as_resolved": "17%"}}}, "atoms_in_the_cell": {"Al": 22, "O": 61, "Si": 14}, "density_g_per_cm3": 2.815, "youngs_modulus_gpa": 122.318, "mean_coordination": 4.389, "mean_bond_length_angstrom": 1.743, "formation_energy_ev_per_atom": -3.078, "static_dielectric_constant": 6.991, "refractive_index": 1.599, "tauc_gap_ev": 6.193, "bulk_modulus_gpa": 76.302, "shear_modulus_gpa": 49.609, "electronic_dielectric_constant": 2.524, "hse06_gap_between_levels_at_gamma_ev": 5.957, "failures": [], "structure_from_the_learned_potential": {"cubic_cell_side_angstrom": 10.526, "positions_angstrom": {"Al": [[6.709, 2.14, 5.268], [9.601, 2.18, 1.494], [2.856, 5.509, 2.37], [10.12, 7.415, 10.407], [7.898, 3.971, 7.108], [7.272, 0.259, 2.656], [1.661, 3.539, 0.784], [4.303, 5.308, 10.132], [1.356, 9.856, 3.712], [2.933, 9.173, 5.994], [10.197, 2.162, 9.024], [9.449, 0.173, 4.678], [4.958, 10.137, 0.873], [4.338, 0.806, 3.743], [8.324, 4.019, 3.696], [4.096, 7.493, 8.199], [1.286, 8.546, 8.705], [5.829, 9.547, 5.611], [8.695, 0.022, 10.356], [1.54, 0.293, 0.415], [9.763, 8.995, 2.051], [2.145, 4.492, 5.63]], "O": [[5.532, 0.454, 2.413], [2.883, 7.22, 2.046], [7.043, 3.948, 2.536], [9.319, 5.908, 10.089], [5.447, 0.713, 5.164], [10.324, 7.629, 8.521], [7.18, 9.798, 9.868], [7.403, 1.909, 6.923], [5.5, 3.326, 4.739], [0.966, 2.45, 2.102], [5.009, 1.056, 10.397], [4.307, 3.488, 9.215], [6.907, 9.951, 7.192], [9.582, 9.092, 0.228], [9.454, 2.684, 3.256], [9.865, 7.516, 6.033], [3.65, 2.353, 3.258], [8.957, 3.481, 8.655], [4.352, 5.72, 8.264], [3.072, 4.627, 0.734], [7.972, 3.559, 5.328], [4.551, 8.605, 6.29], [5.378, 8.433, 8.782], [8.896, 0.803, 8.738], [7.893, 7.838, 8.039], [6.152, 4.09, 7.369], [3.459, 1.266, 8.295], [0.961, 3.46, 4.858], [9.189, 5.425, 3.348], [0.514, 3.744, 9.942], [2.091, 0.055, 6.514], [4.728, 4.873, 2.611], [10.126, 7.255, 1.72], [1.445, 10.28, 9.104], [5.471, 8.575, 1.483], [2.571, 8.168, 7.651], [9.331, 0.028, 6.368], [1.059, 5.021, 1.958], [7.874, 9.09, 2.306], [0.943, 9.961, 1.905], [0.881, 1.992, 7.835], [2.519, 1.921, 0.126], [6.257, 8.709, 4.147], [3.434, 3.853, 6.641], [10.022, 9.315, 3.774], [8.909, 3.559, 0.731], [8.35, 0.886, 1.4], [7.846, 0.861, 4.213], [3.204, 9.597, 0.595], [3.058, 4.772, 4.105], [0.851, 6.562, 3.876], [8.716, 5.537, 7.224], [3.72, 7.076, 10.08], [5.874, 5.262, 0.355], [10.406, 1.223, 0.086], [1.515, 5.986, 6.252], [1.599, 8.497, 5.076], [1.399, 7.879, 10.372], [6.753, 6.573, 2.54], [0.521, 0.944, 4.249], [3.098, 10.143, 4.052]], "Si": [[1.963, 0.833, 7.86], [9.473, 4.349, 9.997], [6.219, 5.163, 1.912], [9.17, 7.032, 7.433], [4.332, 3.724, 3.765], [0.516, 2.488, 3.71], [8.167, 0.565, 7.297], [6.836, 8.923, 8.578], [6.517, 8.158, 2.64], [2.878, 7.95, 0.634], [4.61, 4.204, 7.662], [3.9, 1.935, 9.691], [10.483, 5.988, 2.692], [0.771, 7.114, 5.379]]}}, "structure_relaxed_by_dft": {"cubic_cell_side_angstrom": 10.501, "positions_angstrom": {"Al": [[6.683, 2.119, 5.269], [9.59, 2.178, 1.486], [2.859, 5.502, 2.362], [10.097, 7.404, 10.38], [7.88, 3.948, 7.093], [7.258, 0.263, 2.65], [1.667, 3.545, 0.778], [4.293, 5.322, 10.087], [1.351, 9.816, 3.703], [2.935, 9.142, 5.949], [10.197, 2.163, 8.989], [9.432, 0.174, 4.666], [4.955, 10.121, 0.862], [4.325, 0.782, 3.749], [8.297, 3.985, 3.683], [4.106, 7.512, 8.099], [1.278, 8.536, 8.673], [5.827, 9.492, 5.617], [8.701, 0.042, 10.332], [1.547, 0.295, 0.409], [9.735, 8.971, 2.046], [2.119, 4.49, 5.632]], "O": [[5.518, 0.451, 2.418], [2.869, 7.217, 2.048], [7.013, 3.899, 2.526], [9.298, 5.901, 10.051], [5.428, 0.68, 5.173], [10.281, 7.633, 8.493], [7.171, 9.804, 9.859], [7.38, 1.896, 6.919], [5.472, 3.294, 4.738], [0.968, 2.452, 2.091], [5.023, 1.084, 10.389], [4.294, 3.511, 9.192], [6.903, 9.908, 7.175], [9.56, 9.075, 0.228], [9.434, 2.659, 3.251], [9.791, 7.513, 6.011], [3.616, 2.324, 3.266], [8.939, 3.465, 8.621], [4.367, 5.739, 8.216], [3.069, 4.635, 0.72], [7.949, 3.541, 5.316], [4.549, 8.52, 6.294], [5.327, 8.476, 8.792], [8.899, 0.802, 8.715], [7.83, 7.791, 8.054], [6.139, 4.071, 7.344], [3.484, 1.274, 8.278], [0.945, 3.458, 4.854], [9.154, 5.39, 3.32], [0.516, 3.732, 9.909], [2.143, 0.074, 6.477], [4.708, 4.846, 2.608], [10.102, 7.236, 1.713], [1.456, 10.267, 9.071], [5.46, 8.554, 1.476], [2.548, 8.156, 7.608], [9.323, 0.024, 6.354], [1.062, 5.004, 1.953], [7.854, 9.064, 2.311], [0.946, 9.943, 1.899], [0.907, 2.002, 7.799], [2.518, 1.93, 0.124], [6.237, 8.654, 4.153], [3.41, 3.85, 6.63], [9.993, 9.292, 3.763], [8.892, 3.556, 0.729], [8.343, 0.884, 1.407], [7.818, 0.855, 4.217], [3.199, 9.594, 0.591], [3.036, 4.761, 4.103], [0.83, 6.544, 3.877], [8.688, 5.516, 7.205], [3.714, 7.067, 10.045], [5.863, 5.243, 0.344], [10.387, 1.221, 0.079], [1.467, 5.972, 6.26], [1.565, 8.481, 5.077], [1.394, 7.872, 10.338], [6.735, 6.535, 2.538], [0.539, 0.934, 4.242], [3.105, 10.069, 4.057]], "Si": [[1.99, 0.84, 7.828], [9.449, 4.341, 9.962], [6.201, 5.126, 1.902], [9.12, 7.018, 7.424], [4.302, 3.702, 3.766], [0.525, 2.478, 3.701], [8.156, 0.556, 7.284], [6.805, 8.913, 8.586], [6.5, 8.123, 2.637], [2.876, 7.94, 0.625], [4.599, 4.21, 7.635], [3.909, 1.954, 9.675], [10.455, 5.967, 2.682], [0.732, 7.101, 5.378]]}}, "run_times": ["melt and quench on the learned potential PET-MAD-S 1.6 (with VASP's single points, to correct its pressure), 4 runs (100 atoms): 6,080 to 8,054 s each on 4 vCPUs (AMD EPYC).", "r²SCAN+rVV10 relaxation in VASP, 6 runs (97 to 100 atoms): 155 to 364 s each on 16 vCPUs (AMD EPYC, Intel Xeon).", "r²SCAN response to a field in VASP, 4 runs (97 to 100 atoms): 439 to 1,642 s each on 16 vCPUs (AMD EPYC, Intel Xeon).", "r²SCAN+rVV10 force constants in VASP, 4 runs (97 to 100 atoms): 349 to 733 s each on 16 vCPUs (AMD EPYC).", "r²SCAN+rVV10 elastic constants in VASP, 6 runs (97 to 100 atoms): 532 to 925 s each on 16 vCPUs (AMD EPYC, Intel Xeon).", "HSE06 levels in VASP, 4 runs (97 to 100 atoms): 79 to 118 s each on 16 vCPUs (AMD EPYC, Intel Xeon).", "r²SCAN optical spectrum in VASP, 4 runs (97 to 100 atoms): 299 to 485 s each on 16 vCPUs (AMD EPYC).", "melt and quench on the learned potential PET-MAD-S 1.6, 2 runs (97 atoms): 4,345 to 4,425 s each on 4 vCPUs (Intel Xeon)."]}